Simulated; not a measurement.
{"title": "Diffusion of Na through Ti₂AlN, by Al vacancies", "series": ["Guests in Ti₂AlN, on the Al site", "Na in conducting nitrides, on a metal's site"], "method": "Plane-wave PAW DFT in our DFT code, in a neutral periodic cell of the ideal crystal, of fixed size, at 0 K, with no zero-point energy or spin–orbit coupling. The learned potential PET-OMat-S 1.0 proposed starting structures, and gives none of the values. r²SCAN relaxed them with quicker settings: a 2×2×2 k-mesh, a smearing of 0.2 eV, coarser grids, larger cores for a host's late metals, and plane waves that fade out around 390 eV. r²SCAN's energies are single points at those structures, on a 6×6×5 mesh (interpolated from a coarser one) with that cutoff at 510 eV and a search for lower electronic and magnetic states, and are extrapolated from a smearing of 0.1 eV to none. PBEsol, RPBE and optB86b-vdW gave single points on the coarse mesh, with spin only where r²SCAN has moments and with those structures stretched to each one's own lattice, and take r²SCAN's correction for the mesh. As a second code, VASP repeated r²SCAN's single points on the coarse mesh, at 600 eV and with its own PAW datasets, and takes the same correction. It's left out where its run seems to have lost the guest's moment, or didn't converge.", "search": "The potential found 9 forms and tried 39 paths between them. r²SCAN then made 13 relaxations, screened the saddles that could matter by single points, and made 6 climbing-image elastic bands, from bent starts. No saddle's vibrations were calculated. The search allows one vacancy, within 5.9 Å of the guest, and at most one host atom on a wrong site, so it leaves out clusters of vacancies. This is diffusion through the perfect lattice, while in a real film grain boundaries are often much faster.", "definitions": "The migration barrier is the highest saddle of the lowest path found on which the guest can travel without end, over the defect's lowest form. The pair has to travel as a whole, so the vacancy must also get round the guest, or leave it and come back. A binding energy is positive where the two attract. The activation energies are the highest saddle over the lone guest on its site, with and without the cost of making the vacancy, and hold at low temperature while few guests are paired. But where a vacancy costs less than the binding energy, most guests on these sites are paired in equilibrium, so the one with equilibrium vacancies counts from the pair, and equals the migration barrier. Clusters aren't allowed for. A guest that prefers another sort of site has to pay that difference too. A removed host atom joins its own pure element (hexagonal close-packed Ti; face-centred cubic Al; N₂ gas), so energies for different sites aren't for one equilibrium. A relaxation volume is by how much the defect would swell the crystal at a fixed shape (which the bulk modulus also assumes), and directions are on the conventional cell's three axes.", "known_errors": "Against measurements, the main method's activation energies with equilibrium vacancies, taken at a pure element's chemical potential or midway between the two and not at these records' narrower limits, were 51% off on average (2.25 eV, and at worst 101% too high, for Mo in MoSi₂) for 10 cases in TiC, ZrC, NbC, NiAl, MoSi₂, TiSi₂, CoSi₂ and TiN, and 9 were too high. That misses our mark for the values. The other functionals erred alike. The cell's size and the search's limits explain a part. The rest, which wasn't tested, is probably that real samples are off stoichiometry, and diffuse by clusters of defects or along boundaries. So diffusion in a real film may be many decades faster. The barrier wasn't checked apart from the other terms. In tests, a final mesh 1.6 times as dense moved 9 barriers by 0.01 eV on average (0.4% of their size, and 0.03 eV at most), and 21 vacancies' formation energies by 0.03 eV on average (1.4% of their size, and 0.13 eV at most). Cells of twice the size moved 14 barriers by 0.09 eV on average (3.0% of their size, and 0.39 eV at most), and 12 vacancies' formation energies by 0.07 eV on average (2.3% of their size, and 0.29 eV at most). VASP in our DFT code's place moved 7 barriers by 0.01 eV on average (0.3% of their size, and 0.02 eV at most), and 4 vacancies' formation energies by 0.01 eV on average (0.3% of their size, and 0.02 eV at most). The search can miss a lower path or form. Of 53 routes that a test searched again, twice as hard and with other potentials, 4 ended with a saddle or a resting form over 0.1 eV lower, and 2 with one that much higher, by up to 23% of the barrier. Binding energies are less sure in proportion. The denser mesh moved 7 of them by 0.03 eV on average (9% of their size, and 0.06 eV at most), and the larger cells moved 10 by 0.04 eV (10%, and 0.14 eV at most).", "host": {"name": "Ti₂AlN", "structure": "layered MAX phase", "space_group": "P6_3/mmc (194)", "r²SCAN lattice constants, Å": [2.977, 2.977, 13.621], "r²SCAN bulk modulus, GPa": 167, "supercell": "128 sites, at least 11.91 Å from their images", "formation energy, eV per atom": {"r²SCAN": -1.3, "PBEsol": -1.29, "RPBE": -1.07, "optB86b-vdW": -1.28, "r²SCAN in VASP": -1.3}, "r²SCAN mean Bader charges, e": {"Ti": 1.36, "Al": -0.84, "N": -1.88}}, "values": {"migration barrier, eV": {"r²SCAN": 0.75, "PBEsol": 0.73, "RPBE": 0.68, "optB86b-vdW": 0.7, "r²SCAN in VASP": 0.72}, "vacancy's formation energy, eV": {"against pure Al": {"r²SCAN": 3.28, "PBEsol": 3.17, "RPBE": 2.95, "optB86b-vdW": 3.13, "r²SCAN in VASP": 3.29}}, "activation energy with equilibrium vacancies, eV": {"against pure Al": {"r²SCAN": 4.02, "PBEsol": 3.93, "RPBE": 3.64, "optB86b-vdW": 3.88, "r²SCAN in VASP": 4.01}}, "binding energy of the lowest pair, eV": {"r²SCAN": 0.0, "PBEsol": -0.03, "RPBE": -0.02, "optB86b-vdW": -0.05, "r²SCAN in VASP": 0.01}, "activation energy at a fixed concentration of vacancies, eV": {"r²SCAN": 0.74, "PBEsol": 0.76, "RPBE": 0.7, "optB86b-vdW": 0.75, "r²SCAN in VASP": 0.72}, "r²SCAN binding energy of a pair 5.16 Å apart, eV": -0.04, "the path's highest hop that moves the guest": {"in which": "the guest moves 2.61 Å", "its top over the lowest pair, eV": {"r²SCAN": 0.38, "PBEsol": 0.38, "RPBE": 0.36, "optB86b-vdW": 0.38, "r²SCAN in VASP": 0.35}}, "directions": "That barrier is for travel within the (0 0 1) plane or any equivalent. No way in all three dimensions was established. A vacancy that goes further than 5.9 Å from the guest wasn't tried, and might open more directions at that barrier.", "agreement": "r²SCAN, PBEsol, RPBE and optB86b-vdW put the migration barrier from 0.68 to 0.75 eV, a spread of 9% of r²SCAN's value."}, "rates": {"about": "Each is log₁₀ of a rate in s⁻¹, as ν exp(−E/kT) with that functional's energy. ν is 3.9 THz, the frequency in a sine-shaped well of the limiting hop's r²SCAN height, length and mass. That leaves out the entropy and the number of equivalent hops, which can add two or more decades, and an error of 0.1 eV is 0.75 decades at 400 °C.", "one pair's passages over the highest saddle": {"100 °C": {"r²SCAN": 2.5, "PBEsol": 2.8, "RPBE": 3.4, "optB86b-vdW": 3.2}, "400 °C": {"r²SCAN": 7.0, "PBEsol": 7.2, "RPBE": 7.5, "optB86b-vdW": 7.4}, "800 °C": {"r²SCAN": 9.1, "PBEsol": 9.2, "RPBE": 9.4, "optB86b-vdW": 9.3}}}, "the lowest form, in r²SCAN": {"form": "The guest is on a site of Al, 0.18 Å from its centre. Empty site: Al (2.8 Å from the guest).", "guest's nearest atoms' distances, Å": {"Ti": [2.83, 2.83, 2.9, 2.9, 2.97, 2.97], "Al": [2.95, 2.99, 3.07, 3.08, 3.15]}, "guest's moment, μB": 0.01, "relaxation volume, Å³": 7.9, "atoms around the guest (x y z from it, Å)": "Ti -1.41 -0.71 -2.34; Ti -1.41 -0.71 2.34; Ti 1.61 -0.72 -2.30; Ti 1.61 -0.72 2.30; Al 1.62 -2.46 0.00; Ti 0.10 1.89 2.29; Ti 0.10 1.89 -2.29; Al -2.98 0.16 0.00; Al -1.38 2.74 0.00; Al 3.07 0.14 0.00; Al 1.58 2.73 0.00"}, "the highest saddle, in r²SCAN": {"on a hop in which": "an atom of Al moves 2.92 Å", "that atom's nearest atoms' distances, Å": {"Al": [2.55, 2.8], "Ti": [2.63, 2.64, 3.0, 3.0, 3.02, 3.02]}, "guest's nearest atoms' distances, Å": {"Ti": [2.82, 2.82, 2.9, 2.9, 2.98, 2.98], "Al": [2.95, 3.01, 3.08, 3.08, 3.11]}, "guest's moment, μB": 0.0, "relaxation volume, Å³": 10.3, "atoms around the guest (x y z from it, Å)": "Ti 0.10 1.57 2.34; Ti 0.10 1.57 -2.34; Ti -1.40 -1.05 -2.31; Ti -1.40 -1.05 2.31; Al -2.95 -0.12 0.00; Ti 1.61 -1.03 -2.29; Ti 1.61 -1.03 2.29; Al 1.68 2.49 0.00; Al 3.07 -0.19 0.00; Al -1.41 -2.74 0.00; Al 1.57 -2.68 0.00"}, "path": {"about": "Energies here are r²SCAN's with the quicker settings, over form A, which is the lowest with the final ones. These hops can be repeated without end, and each round advances the guest by 2.58 Å along [2 1 0] on average.", "forms": {"A": {"energy, eV": 0.0, "form": "The guest is on a site of Al, 0.18 Å from its centre. Empty site: Al (2.8 Å from the guest)."}, "B": {"energy, eV": 0.06, "form": "The guest is on a site of Al, 0.01 Å from its centre. Empty site: Al (5.1 Å from the guest)."}, "C": {"energy, eV": 0.06, "form": "The guest is on a site of Al, 0.01 Å from its centre. Empty site: Al (5.1 Å from the guest)."}}, "hops": [{"from": "A", "to": "B", "in which": "an atom of Al moves 2.92 Å", "top, eV": 0.74}, {"from": "B", "to": "A", "in which": "an atom of Al moves 2.92 Å", "top, eV": 0.74}, {"from": "A", "to": "C", "in which": "an atom of Al moves 2.9 Å", "top, eV": 0.71}, {"from": "C", "to": "A", "in which": "an atom of Al moves 2.9 Å", "top, eV": 0.71}, {"from": "A", "to": "A", "in which": "the guest moves 2.61 Å", "top, eV": 0.37}]}, "run_times": ["r²SCAN relaxation of the perfect supercell, in our DFT code (128 atoms): 70 s on 16 vCPUs (AMD EPYC).", "r²SCAN single points at the full cutoff, on the fine mesh with a search for lower electronic states, and on the coarse mesh, in our DFT code, 2 runs (127 to 128 atoms): 373 to 1,413 s each on 32 vCPUs (AMD EPYC).", "single points in PBEsol, RPBE, optB86b-vdW, in our DFT code, 2 runs (127 to 128 atoms): 147 to 1,229 s each on 8 vCPUs (AMD EPYC).", "relaxations of a reference crystal or molecule in each functional, in our DFT code, 10 runs (1 to 8 atoms): 6 to 39 s each on 8 vCPUs (AMD EPYC, Intel Xeon).", "a search for forms and paths with the learned potential PET-OMat-S 1.0, which only proposes structures (127 atoms): 372 s on 8 vCPUs (AMD EPYC).", "a stretch of the search for the lowest path, which is many r²SCAN relaxations and elastic bands, in our DFT code (127 atoms): 126 s on one H100.", "r²SCAN single points at the full cutoff, on the fine mesh with a search for lower electronic states, and on the coarse mesh, in our DFT code, 6 runs (127 to 128 atoms): 41 to 119 s each on one H100.", "single points in PBEsol, RPBE, optB86b-vdW, in our DFT code, 2 runs (127 to 128 atoms): 11 to 69 s each on one H100.", "a search for single sites' forms with the learned potential PET-OMat-S 1.0, which only proposes structures, 2 runs (127 to 128 atoms): 61 to 326 s each on 4 vCPUs (AMD EPYC, Intel Xeon).", "r²SCAN relaxations of one site, in our DFT code, 2 runs (127 to 128 atoms): 104 to 142 s each on 8 vCPUs (AMD EPYC, AMD EPYC 9755)."]}